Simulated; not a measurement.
{"formula": "Ti5Si2P2", "space_group": "Cmce", "property": "relaxed structure and formation energy", "method": {"name": "r²SCAN", "program": "dft", "known_error": "On compounds other than oxides and halides in our tests, it missed measured formation enthalpies by 0.06 eV per atom and volumes by 1.6% on average. Its competing phases and elements may have used any of our builds. Put on one zero, their energies agreed within 0.13 meV per atom in nine of ten, but about one magnetic run in fifty ended in another state."}, "notes": ["A learned potential took the relaxation's first steps, and DFT finished it. No distortion of lower symmetry was looked for, except any that an order of spins or orbitals brings, so the crystal may be unstable against one.", "The hull is built from a list of measured and predicted phases of these elements, in the same method. Most of those were relaxed by a learned potential and then loosely by DFT, which in a few left the potential's cell as it was.", "In our tests the cohesive energies of 22 transition metals missed by 0.4 eV per atom on average, and a compound carries its elements' errors in proportion.", "The states at the Fermi level are averaged over about 0.1 eV.", "A label such as Ti1 counts that element's sites, in the structure's order.", "Our list of phases has no other structure of this formula, so none was compared."], "values": {"formation_energy_eV_per_atom": -1.081, "energy_above_hull_meV_per_atom": 0, "cohesive_energy_eV_per_atom": 5.47, "band_gap_eV": 0.0, "states_at_fermi_level_per_eV_per_atom": 0.31, "unenhanced_sommerfeld_coefficient_mJ_per_K2_per_mol_of_atoms": 0.73, "density_g_per_cm3": 4.41, "volume_Å3_per_atom": 14.94, "magnetic_order": "none", "dimensions_of_bonding": 3, "is_polar": false, "nearest_neighbours_Å": {"Si–Si": 2.39, "Ti–P": 2.51}, "neighbours": {"Ti1": "2 P at 2.51 Å, 4 Si (2 at 2.58 and 2 at 2.59 Å) and 8 Ti (4 at 3.00 and 4 at 3.01 Å)", "Ti2": "3 P (1 at 2.51, 1 at 2.57 and 1 at 2.58 Å), 3 Si (2 at 2.59 and 1 at 2.62 Å) and 9 Ti (4 at 2.98 to 3.06 and 5 at 3.45 to 3.49 Å)", "Si": "1 Si at 2.39 Å and 8 Ti (1 at 2.58, 5 at 2.59 and 2 at 2.62 Å)", "P": "7 Ti (3 at 2.51, 2 at 2.57 and 2 at 2.58 Å)"}, "lowest_mixture_of_other_formulas": [{"formula": "Ti3P2", "space_group": "Pnma", "share_of_atoms": 0.556, "formation_energy_eV_per_atom": -1.274, "structure_is_by_analogy": true}, {"formula": "TiSi", "space_group": "Pnma", "share_of_atoms": 0.444, "formation_energy_eV_per_atom": -0.796, "structure_is_from": "the Materials Project"}], "energy_above_that_mixture_meV_per_atom": -20}, "structure": {"cell": {"a": 12.469, "b": 6.605, "c": 6.531}, "sites": [["Ti", "4a", 0, 0, 0], ["Ti", "16g", 0.1393, 0.165, 0.3359], ["Si", "8f", 0, 0.1291, 0.6277], ["P", "8d", 0.201, 0, 0]], "relaxed_in": "r²SCAN", "before_relaxation": {"source": "a guess, made by putting other elements into another crystal's structure, and relaxing or resizing it with learned potentials", "space_group": "Cmce", "cell": {"a": 12.486, "b": 6.603, "c": 6.529}, "sites": [["Ti", "4a", 0, 0, 0], ["Ti", "16g", 0.1388, 0.1674, 0.3373], ["Si", "8f", 0, 0.128, 0.629], ["P", "8d", 0.2013, 0, 0]]}}, "notes_on_the_results": {"notes": ["Through its 2 P, Ti1 shares corners with 12 Ti (Ti–P–Ti 73 to 142°). Through its 3 P, Ti2 shares edges with 2 Ti, and corners with 14 Ti (Ti–P–Ti 73 to 145°). That count leaves out Si.", "The formation energy is relative to ω-Ti (lower in r²SCAN than its usual form), diamond Si and black P (measured enthalpies usually start from red P or else from white P, which lies higher).", "The relaxed crystal is itself among the listed phases, one built by analogy with a form of Zr₅Si₂P₂.", "No lower state came from starting with parallel spins."]}, "run_times": {"relaxation_and_ground_state": ["The learned potential PET-MAD, first guess at the structure, which DFT may not use (18 atoms): 13 s on 4 vCPUs (AMD EPYC).", "r²SCAN single point, 2 runs (18 atoms): 8 s (128 k-points, light settings) and 20 s (36 k-points, spin-polarised) on 4 vCPUs (AMD EPYC).", "r²SCAN single point, 3 runs (18 atoms): from 10 s (128 k-points, spin-polarised, light settings) to 12 s (320 k-points) on 16 vCPUs (AMD EPYC), summing to 33 s.", "r²SCAN relaxation (18 atoms, 128 k-points, 5 steps): 12 s on 16 vCPUs (AMD EPYC).", "r²SCAN single point with band energies, 4 runs (18 atoms, 180 k-points): from 11 s (bands at 35 k-points) to 34 s (bands at 510 k-points) on 16 vCPUs (AMD EPYC), summing to 70 s.", "Together these used 33 vCPU-minutes."]}}